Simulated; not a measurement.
{"formula": "CoRu4Ir4", "space_group": "I4/mmm", "property": "Mössbauer parameters", "of": {"nucleus": "99Ru"}, "method": {"name": "r²SCAN", "program": "dft", "known_error": "In our tests its isomer shifts missed 11 measured ones by 0.06 mm/s on average, of a range of 1.9."}, "notes": ["The parameters are for atoms at rest. Velocities are for the γ ray of 89.4 keV. The coupling is eQVzz, for the excited level's tabulated quadrupole moment Q of +231 mb (Stone, IAEA, INDC(NDS)-0833, 2021).", "The hyperfine field rests on the calculated magnetic order, leaves out its orbital and dipolar parts, which can be as large, and isn't given as a value. In our tests on two oxides, with parallel spins, it was 0.9 and 2.9 times the measured one.", "The isomer shift is against Ru metal, from the density at the nucleus by a straight line that is fitted to the measured shifts of 11 sites. Four of those are complex ions, which we calculated in salts of our own choice. We haven't compared this nucleus's calculated couplings with measured ones.", "Spin–orbit coupling is left out, which can move the gradients at and beside Ir. In our tests it moved some heavy elements' by next to nothing, and Bi's in Bi₂Se₃ by over half.", "The gradients are those of the magnetic state, whose order, uneven filling of the orbitals or slight distortion can give a site a gradient or an asymmetry that the structure's symmetry forbids.", "The remaining notes are on the crystal's structure and ground state.", "r²SCAN puts the magnetic metals Cr, Fe and Co too low in energy beside many of their compounds, so one that has been made can seem unstable, most of all where that element is among its competing phases.", "r²SCAN can give a metal moments that are too large, or that the real one lacks, and can choose the wrong order."], "structure": {"cell": {"a": 8.039, "c": 3.779}, "sites": [["Co", "2a", 0, 0, 0], ["Ru", "8i", 0.3373, 0, 0], ["Ir", "8h", 0.3331, 0.3331, 0]], "relaxed_in": "r²SCAN", "starting_structure": "a calculated one from the Alexandria database"}, "values": {"sites": {"Ru": {"isomer_shift_mm_per_s": -0.05, "quadrupole_coupling_mm_per_s": 0.16, "Vzz_1e21_V_per_m2": 2.02, "asymmetry": 0.18, "Vzz_axis": "at right angles to c (along its bonds to Co and Ru)", "contact_hyperfine_field_T": null}}}, "ground_state": {"method": "r²SCAN", "program": "dft", "energy_above_hull_meV_per_atom": 72, "magnetic_order": "ferromagnetic"}, "notes_on_the_results": {"notes": ["At Ru the calculation gives a contact hyperfine field of −1.8 T, counted as positive along the crystal's net spin moment.", "By Löwdin's projections, Ru's d orbitals hold 7.21 electrons, and dxy + dx²−y² − (dxz + dyz)/2 − dz² is +0.01, with z along the axis of Vzz. These counts move charge from anions to cations, so they compare only between sites with like neighbours, and to about 0.03 electron. A positive imbalance makes Vzz more positive, but uneven p orbitals, which aren't counted, often outweigh it."]}, "run_times": {"this_property": ["r²SCAN single point with electric field gradients, 2 runs (9 atoms, spin-polarised): 76 s (1,536 k-points) and 2.0 min (3,000 k-points) on 16 vCPUs (Intel Xeon).", "r²SCAN single point (9 atoms, 1,280 k-points, spin-polarised): 48 s on 16 vCPUs (Intel Xeon).", "Together these used 65 vCPU-minutes."]}}